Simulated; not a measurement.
{"formula": "C13H12Br2N4OPb", "space_group": "P-1", "property": "effective masses", "method": {"name": "r²SCAN+rVV10 without spin–orbit coupling or phonons, as the bare bands' conductivity masses, averaged over each edge's carriers at 300 K", "program": "The DFT code and BoltzTraP2 26.3.1"}, "notes": ["A carrier's mass is the harmonic mean over directions.", "The distance to the next band is the least at one k-point, among the states within 0.1 eV of the edge.", "Spin–orbit coupling on its heavy atoms can change the masses markedly.", "Values are capped at 50 mₑ. A heavier mass is only rough, and the interpolation's noise can make it far too light.", "Coordinates of k are in the reciprocal axes of the conventional cell.", "The remaining notes are on the crystal's structure and ground state.", "The gap in r²SCAN+rVV10 is typically 20 to 30% too narrow, by our tests."], "caution": "Some of these results are doubtful; see the notes after them.", "values": {"electron_mass_mₑ": 3.2, "electron_masses_by_direction_mₑ": {"at 2° from [1−11]": 1.4, "at 17° from [1−1−1]": 5.3, "at 23° from [110]": 20}, "electron_mass_within_layers_mₑ": 2.9, "electron_density_of_states_mass_mₑ": 5.2, "effective_density_of_conduction_states_at_300_K_per_cm3": 3e+20, "conduction_bottom_at": "near k = (−0.36, 0.21, 0.04)", "distance_to_the_next_conduction_band_eV": 0.02, "hole_mass_mₑ": 5.0, "hole_masses_by_direction_mₑ": {"at 17° from [101]": 2.4, "at 2° from [10−1]": 5.9, "at 2° from the normal to the ac plane": "over 50"}, "hole_mass_within_layers_mₑ": 7.5, "hole_density_of_states_mass_mₑ": 6.4, "effective_density_of_valence_states_at_300_K_per_cm3": 4e+20, "valence_top_at": "zone-boundary point k = (0.5, −0.5, 0)", "distance_to_the_next_valence_band_eV": 0.0}, "structure": {"cell": {"a": 8.211, "b": 8.58, "c": 10.857, "alpha": 101.19, "beta": 92, "gamma": 95.13}, "sites": [["Pb", "2i", 0.1199, 0.1652, 0.1659], ["C", "2i", 0.0111, 0.7827, 0.4332], ["C", "2i", 0.0656, 0.8576, 0.3368], ["C", "2i", 0.122, 0.6959, 0.4984], ["C", "2i", 0.1241, 0.5343, 0.7696], ["C", "2i", 0.1509, 0.2031, 0.5341], ["C", "2i", 0.1762, 0.3791, 0.9306], ["C", "2i", 0.1838, 0.0482, 0.6922], ["C", "2i", 0.2401, 0.4517, 0.8361], ["C", "2i", 0.2492, 0.1183, 0.5975], ["C", "2i", 0.2724, 0.643, 0.4354], ["C", "2i", 0.4024, 0.4324, 0.8071], ["C", "2i", 0.4172, 0.2726, 0.9639], ["C", "2i", 0.4917, 0.3415, 0.8719], ["O", "2i", 0.0204, 0.4631, 0.2025], ["N", "2i", 0.0287, 0.0596, 0.7235], ["N", "2i", 0.0779, 0.6711, 0.6067], ["N", "2i", 0.182, 0.5967, 0.672], ["N", "2i", 0.2625, 0.2927, 0.9932], ["H", "2i", 0.05, 0.3889, 0.9543], ["H", "2i", 0.1909, 0.8544, 0.308], ["H", "2i", 0.1997, 0.2589, 0.4601], ["H", "2i", 0.2433, 0.6034, 0.3349], ["H", "2i", 0.257, 0.9813, 0.7446], ["H", "2i", 0.3054, 0.6214, 0.6657], ["H", "2i", 0.3181, 0.5442, 0.4715], ["H", "2i", 0.371, 0.7405, 0.4505], ["H", "2i", 0.3749, 0.1053, 0.5734], ["H", "2i", 0.382, 0.6767, 0.1469], ["H", "2i", 0.4601, 0.4872, 0.7355], ["H", "2i", 0.4828, 0.1998, 0.0161], ["Br", "2i", 0.195, 0.8747, 0.9956], ["Br", "2i", 0.4505, 0.1865, 0.2972]], "relaxed_in": "r²SCAN+rVV10", "starting_structure": "a measured one from the Crystallography Open Database"}, "ground_state": {"method": "r²SCAN+rVV10", "program": "dft", "energy_above_hull_meV_per_atom": 219, "magnetic_order": "none"}, "notes_on_the_results": {"notes": ["The conduction band comes within 0.02 eV of its bottom at the zone-boundary point k = (0.5, 0, 0) too.", "The valence band comes within 0.02 eV of its top at the zone-boundary point k = (0.5, 0, 0) too.", "Holes, whose edge lies at the zone-boundary point k = (0.5, −0.5, 0): 2.38 mₑ at 17° from [101], 5.92 at 2° from [10−1] and 78 at 2° from the normal to the ac plane, with a harmonic mean of 4.98. Within the layers the mass runs from 3.97 mₑ at 4° from c to 64 at 7° from the normal to the ac plane, with a harmonic mean of 7.47, or 7.35 with the heavier counted as 50. Their band comes within 0.02 eV of that edge at the zone-boundary point k = (0.5, 0, 0), where the gap counts as direct. Their density-of-states mass, with all bands and valleys, is 6.35 mₑ. At the edge's own wavevector, the next band lies 0.15 eV lower. Among the states within 0.1 eV of the edge, that vertical distance falls to zero."], "on_the_method": {"known_error": "We have no test on bands as narrow as its electrons' and holes', whose masses depend strongly on the functional, and whose real carriers often hop as small polarons."}}, "run_times": {"this_property": ["r²SCAN+rVV10 single point with band energies, 7 runs (66 atoms, 18 k-points): from 14 s (bands at 2 k-points) to 1.7 min (bands at 320 k-points) on 16 vCPUs (AMD EPYC), summing to 6.6 min.", "BoltzTraP2, band interpolation and Boltzmann transport (66 atoms, 6 bands, 752 irreducible k-points): 29 s on 4 vCPUs (AMD EPYC).", "Together these used 1.8 vCPU-hours."]}}